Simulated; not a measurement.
{"formula": "IrCu2Zn8", "space_group": "Immm", "property": "orbital make-up of the electronic states", "method": {"name": "r²SCAN, with Löwdin's projections of the states", "program": "our DFT code", "known_error": "In our tests on 61 crystals, our DFT code and VASP agreed within 0.05 eV on a centre and 1 point on a share nine times in ten, but another choice of orbitals often changes a share by 10 to 60% of itself, and typically moves a centre by 0.1 eV, or by 0.3 for an early metal's d and 0.7 for a metal's p."}, "notes": ["Our DFT code projects the states on free atoms' orbitals, made orthogonal by Löwdin's method, and our own script averages over energy, so counts and shares are approximate.", "A shell's centre is the mean energy of the middle 80% of its filled states, over all its element's atoms, and its marks are the means around their 10% and 90% points. Its count includes its share of the bonds, so a formally empty shell has one too.", "In our tests against measurement (in arXiv:1505.05245 and arXiv:2007.11150), r²SCAN put the d states of Zn and Cd 1.6 to 3.2 eV too high.", "Energies are from the Fermi level, and states are counted down to −12 eV, or −17 for Zn 3d. A shell may have gaps between its marks, so its centre is a mean and needn't be a level. Weight in a distant band can pull a mark far out, and the centre too.", "Densities of states are of both spins, and are converged to about 5%, except beside narrow peaks and in dips. Those at the Fermi level are averaged over about 0.1 eV, so beside a steep edge they take in its tail.", "These states are calculated without spin–orbit coupling, which would split Ir 5d."], "caution": "Some of these results are doubtful; see the notes after them.", "values": {"filled_shells": {"Ir 5d": {"electrons_per_atom": 8.6, "centre_eV": -2.81, "lower_mark_eV": -5.8, "upper_mark_eV": -1.2}, "Cu 3d": {"electrons_per_atom": 9.8, "centre_eV": -3.61, "lower_mark_eV": -4.7, "upper_mark_eV": -2.9}, "Zn 3d": {"electrons_per_atom": 10.0, "centre_eV": -7.77, "lower_mark_eV": -8.4, "upper_mark_eV": -7.1}}, "states_at_the_fermi_level_per_eV_per_atom": 0.25, "mean_states_per_eV_per_atom_in_ranges_from_the_fermi_level": {"−1.5 to 0 eV": 0.31, "−0.3 to 0 eV": 0.25, "0 to 0.3 eV": 0.25, "0 to 1.5 eV": 0.23}, "shares_at_the_fermi_level_percent": {"Ir 5d": 16, "Cu 3d": 4, "Zn 3d": 2, "the rest": 78}, "states_at_the_fermi_level_per_eV_per_atom_of_its_element": {"Ir 5d": 0.45, "Cu 3d": 0.054, "Zn 3d": 0.007}}, "structure": {"cell": {"a": 4.013, "b": 6.59, "c": 11.365}, "sites": [["Ir", "2a", 0, 0, 0], ["Cu", "4i", 0, 0, 0.2995], ["Zn", "4h", 0, 0.2012, 0.5], ["Zn", "4j", 0.5, 0, 0.154], ["Zn", "8l", 0, 0.2905, 0.1502]], "relaxed_in": "r²SCAN", "starting_structure": "a calculated one from the Alexandria database"}, "ground_state": {"method": "r²SCAN", "program": "our DFT code", "energy_above_hull_meV_per_atom": 40, "magnetic_order": "none"}, "notes_on_the_results": {"notes": ["Within 1.5 eV of the Fermi level the density of states, per eV and atom and averaged over about 0.1 eV, is highest (0.43) at −1.45 eV. Within 1.5 eV of the Fermi level it is lowest (0.19) at the upper end of that range.", "The rest of the states lies in shells that aren't named, such as most elements' outer s, or in no orbital, as between the atoms. At the Fermi level it is so large that the named shells are a poor description. Most metals' empty p shells aren't projected on, so their neighbours' counts and shares take in part of that weight."]}, "run_times": {"this_property": ["Our DFT code, r²SCAN single point with density of states (11 atoms, 9×9×9 k-mesh, 17×17×17 k-mesh for the density of states): 48 s on 16 vCPUs (AMD EPYC)."]}}